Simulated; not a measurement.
{"material": "amorphous SiO₂/largely crystalline HfO₂ with an oxide layer of 75% Ba and 25% Lu", "family": "dipole layers between amorphous silica and largely crystalline hafnia", "design": {"dopant": "Ba", "codopant": "Lu", "share": 25}, "added_cations_1e14_per_cm2": {"Ba": 5.44, "Lu": 1.81}, "method": "Learned potentials made this structure. NEP89 quenched the two films, and PET-MAD relaxed them, and then, with every mass set to 25 u, melted the middle of the stack at 5000 K, held it at 3200 K for 4.5 ps, cooled it to 1400 K in 9 ps and then to 100 K, and relaxed it. r²SCAN at 500 eV (PAW, Γ point, dipole correction) then relaxed it for up to 12 steps, towards 0.12 eV/Å. Atoms tagged 0 stayed where the potentials put them, and those tagged 2 moved as one body. The undoped stacks' and crystalline oxides' values were calculated beforehand in the DFT code, with the same PAW files. A threshold shift is the vacuum step of a blank, which is the same stack with a layer of HfO₂, less this stack's.", "check_against_measurements": "This method missed its check: for six elements, differences between mean shifts were 0.32 V off, where 0.25 was allowed and predicting no change gives 0.44. That supports a large change's direction, and not its size. The other quantities are unchecked. No measured shift was compared for Ba. No measured shift was compared for Lu.", "limits": "There is no silicon channel, gate metal or fixed charge, and the layer was put at the interface by hand. The potentials have no explicit long-range electrostatics. PET-MAD's energies favour large dipoles more than r²SCAN's do, so it probably exaggerates differences between layers. The slab's free faces can set its gap. The melt's height is fixed by an assumed volume for each oxide, which the added thickness mostly repeats.", "note": "This is one small glass. Its step scatters from glass to glass by 0.6 to 1.2 V, depending on the layer, so only the mean of many is a prediction. A state's shares are as the DFT code divides it among the atoms, and another division would give other shares.", "zero_of_the_shifts": "The blank only adds HfO₂ to HfO₂, which should shift nothing, yet its vacuum step lies 0.26 ± 0.05 V from that of the stack with no layer, for an unknown cause. So the zero of these shifts is unsure by about that much, and those from the blank were mostly more negative than the measured ones.", "threshold_shift_of_all_cells_V": {"mean": -1.091, "standard_error": 0.083, "cells": 128, "mean_from_the_stack_with_no_layer": -0.827}, "r2SCAN": {"vacuum_step_hafnia_less_silica_eV": 0.025, "slab_gap_eV": 3.925, "highest_filled_state_shares": {"O": 0.91, "Si": 0.0, "Hf": 0.02, "Lu": 0.04, "Ba": 0.03}, "lowest_empty_state_shares": {"O": 0.66, "Si": 0.15, "Hf": 0.07, "Lu": 0.02, "Ba": 0.1}, "threshold_shift_V": -1.65, "largest_force_left_eV_per_angstrom": 0.101, "dopants": {"Ba": {"effective_coordination_number": 5.49, "oxygen_bond_angstrom": 2.683, "share_of_its_oxygens_on_Si": 0.36, "share_of_its_oxygens_on_Hf": 0.73}, "Lu": {"effective_coordination_number": 5.08, "oxygen_bond_angstrom": 2.192, "share_of_its_oxygens_on_Si": 0.55, "share_of_its_oxygens_on_Hf": 0.45}}, "Si_O_Si_bridges": 43, "oxygens_on_one_Si": 10, "O_O_bonds": 0}, "structure_from_the_learned_potentials": {"cell_angstrom": [10.5, 10.5, 30.0], "elements": "O Si O O O O O O O O O O O Si Si Si O O Si Si O O O O Si Si O Si Si O Si O Si O O O O Si O Si Si O O O Si O O O O O Si O O O O O O O Si O Si O Si O O Si Si Si Si O O O O Hf O O O Hf O O O Hf O O Hf O O Hf Hf O O Hf O O O O Hf O O O O Hf Hf O Hf O Hf Hf O Hf O O O Hf O O Hf O O Hf O O O Hf Hf O Hf O O O O Hf Hf O O Hf O O O O O Hf O O O Lu O Ba O O Ba Ba Lu Ba Ba O O O O Ba O", "tags": "10011000111011110011001000001110011011000111110101101001111000011100110012112122211122112221111112212122222121121222112122112111221221122111222111111111111111111", "positions_angstrom": [[8.957, 8.716, 13.031], [8.002, 7.991, 6.286], [7.133, 3.147, 7.657], [8.102, 6.356, 9.638], [1.07, 6.115, 10.895], [8.863, 3.274, 5.75], [6.727, 7.056, 5.9], [1.797, 2.548, 8.736], [6.303, 8.376, 12.599], [3.804, 3.489, 11.75], [2.407, 8.068, 9.69], [3.029, 1.208, 6.822], [8.738, 0.43, 11.753], [7.299, 1.136, 11.367], [0.331, 4.714, 11.397], [3.339, 9.381, 9.747], [7.755, 9.486, 5.625], [6.931, 1.698, 5.4], [2.627, 3.018, 12.827], [2.198, 6.538, 16.79], [6.109, 5.636, 8.033], [7.339, 0.576, 7.761], [0.036, 3.95, 10.03], [2.779, 5.827, 8.638], [5.842, 5.8, 6.445], [6.678, 1.872, 8.528], [9.803, 2.257, 8.205], [6.895, 0.259, 6.202], [5.803, 8.837, 11.137], [3.625, 6.081, 11.108], [7.552, 7.936, 13.558], [10.271, 7.116, 8.418], [10.006, 3.238, 6.887], [2.047, 7.814, 15.847], [9.508, 4.87, 12.248], [5.298, 10.439, 6.204], [5.931, 4.975, 10.537], [4.63, 4.898, 11.6], [10.113, 4.796, 7.332], [2.876, 5.554, 7.038], [8.895, 7.682, 9.076], [5.372, 5.117, 12.985], [7.259, 2.034, 10.009], [7.826, 6.398, 13.468], [9.479, 9.504, 11.682], [0.565, 9.826, 11.962], [8.03, 8.326, 7.871], [2.928, 3.103, 14.396], [1.516, 6.285, 6.453], [1.334, 6.626, 18.229], [1.415, 0.586, 11.308], [4.183, 9.732, 8.37], [7.061, 2.146, 12.572], [0.881, 2.665, 6.238], [4.234, 6.1, 6.315], [9.204, 8.693, 10.314], [2.387, 0.118, 10.122], [6.465, 10.297, 10.896], [2.44, 6.498, 10.069], [3.01, 3.944, 6.845], [10.464, 6.344, 6.994], [6.355, 4.455, 5.63], [4.367, 0.51, 7.408], [1.376, 4.01, 12.445], [0.266, 1.446, 10.576], [6.49, 6.15, 9.529], [2.219, 2.569, 7.156], [7.271, 3.165, 6.044], [0.338, 2.524, 9.402], [5.985, 7.647, 10.02], [9.401, 7.14, 5.988], [5.075, 1.674, 8.31], [7.468, 2.156, 20.99], [9.159, 10.121, 24.172], [0.895, 1.203, 15.821], [8.891, 9.781, 16.799], [5.658, 8.658, 22.778], [10.127, 5.395, 17.532], [2.159, 0.881, 22.592], [2.16, 3.406, 22.78], [7.409, 0.915, 24.547], [8.119, 8.026, 16.967], [5.731, 1.097, 18.438], [9.222, 7.608, 18.665], [7.408, 7.539, 23.068], [3.907, 6.165, 24.539], [8.004, 10.186, 19.885], [2.026, 3.06, 19.612], [2.159, 10.123, 24.173], [3.91, 8.973, 24.599], [9.157, 0.875, 22.589], [5.648, 8.199, 19.947], [7.381, 7.739, 20.921], [6.555, 8.813, 18.091], [2.883, 4.945, 19.871], [9.761, 3.763, 16.209], [7.772, 3.483, 16.723], [3.909, 0.915, 24.543], [2.159, 8.656, 22.781], [4.612, 10.065, 20.333], [5.66, 6.132, 22.586], [2.178, 6.874, 20.224], [3.909, 2.29, 23.072], [9.159, 3.401, 22.783], [5.659, 4.874, 24.168], [7.406, 3.725, 24.598], [3.907, 7.542, 23.07], [9.296, 1.3, 20.378], [7.408, 8.973, 24.595], [5.548, 1.576, 20.35], [3.64, 2.016, 20.927], [0.41, 3.722, 24.598], [8.288, 4.93, 18.106], [5.66, 10.124, 24.172], [9.16, 8.652, 22.78], [0.406, 6.163, 24.548], [9.259, 8.563, 20.376], [0.629, 3.832, 18.447], [9.162, 6.125, 22.587], [2.592, 10.449, 20.538], [2.153, 6.13, 22.589], [3.909, 3.724, 24.598], [7.401, 4.033, 14.881], [7.494, 0.37, 17.94], [0.408, 7.536, 23.073], [2.325, 8.768, 19.519], [4.559, 4.723, 18.51], [3.15, 3.22, 17.798], [0.409, 8.972, 24.6], [7.408, 6.166, 24.539], [3.97, 7.471, 20.969], [2.158, 4.874, 24.171], [7.408, 2.288, 23.073], [0.363, 7.386, 20.97], [5.782, 4.075, 16.999], [0.409, 2.287, 23.072], [5.659, 3.407, 22.778], [7.294, 1.535, 16.256], [9.409, 6.74, 16.151], [0.432, 2.413, 20.897], [5.661, 0.881, 22.591], [9.159, 4.873, 24.172], [0.407, 0.913, 24.544], [0.04, 10.147, 20.349], [3.702, 6.087, 17.112], [7.473, 4.355, 12.858], [5.496, 3.505, 19.759], [7.485, 4.943, 20.544], [2.098, 1.059, 19.034], [8.738, 1.86, 18.522], [0.224, 6.565, 14.042], [1.037, 9.704, 17.376], [1.41, 3.116, 16.34], [9.277, 1.102, 14.604], [5.489, 6.034, 15.268], [4.231, 9.153, 11.081], [5.584, 6.38, 19.142], [7.182, 8.299, 15.091], [2.168, 1.474, 12.42], [4.653, 1.879, 16.102], [1.338, 5.325, 16.074]]}, "structure_after_r2SCAN": {"cell_angstrom": [10.5, 10.5, 30.0], "elements": "O Si O O O O O O O O O O O Si Si Si O O Si Si O O O O Si Si O Si Si O Si O Si O O O O Si O Si Si O O O Si O O O O O Si O O O O O O O Si O Si O Si O O Si Si Si Si O O O O Hf O O O Hf O O O Hf O O Hf O O Hf Hf O O Hf O O O O Hf O O O O Hf Hf O Hf O Hf Hf O Hf O O O Hf O O Hf O O Hf O O O Hf Hf O Hf O O O O Hf Hf O O Hf O O O O O Hf O O O Lu O Ba O O Ba Ba Lu Ba Ba O O O O Ba O", "tags": "10011000111011110011001000001110011011000111110101101001111000011100110012112122211122112221111112212122222121121222112122112111221221122111222111111111111111111", "positions_angstrom": [[8.97, 8.792, 12.993], [8.002, 7.991, 6.286], [7.133, 3.147, 7.657], [8.099, 6.367, 9.636], [1.086, 6.132, 10.891], [8.863, 3.274, 5.75], [6.727, 7.056, 5.9], [1.797, 2.548, 8.736], [6.3, 8.492, 12.566], [3.859, 3.461, 11.649], [2.418, 8.067, 9.682], [3.029, 1.208, 6.822], [8.738, 0.469, 11.666], [7.286, 1.16, 11.334], [0.358, 4.714, 11.361], [3.326, 9.393, 9.735], [7.755, 9.486, 5.625], [6.931, 1.698, 5.4], [2.693, 3.007, 12.742], [2.282, 6.661, 16.658], [6.109, 5.636, 8.033], [7.339, 0.576, 7.761], [0.02, 4.013, 9.965], [2.779, 5.827, 8.638], [5.842, 5.8, 6.445], [6.678, 1.872, 8.528], [9.803, 2.257, 8.205], [6.895, 0.259, 6.202], [5.796, 8.889, 11.095], [3.645, 6.082, 11.095], [7.565, 8.0, 13.482], [10.271, 7.116, 8.418], [10.006, 3.238, 6.887], [2.117, 7.938, 15.716], [9.565, 4.839, 12.253], [5.298, 10.439, 6.204], [5.94, 4.984, 10.5], [4.653, 4.887, 11.563], [10.113, 4.796, 7.332], [2.876, 5.554, 7.038], [8.895, 7.682, 9.076], [5.378, 5.091, 12.951], [7.268, 2.082, 9.991], [7.816, 6.472, 13.257], [9.487, 9.551, 11.639], [0.572, 9.862, 11.916], [8.03, 8.326, 7.871], [2.989, 3.165, 14.3], [1.516, 6.285, 6.453], [1.424, 6.756, 18.093], [1.44, 0.612, 11.279], [4.183, 9.732, 8.37], [7.024, 2.144, 12.55], [0.881, 2.665, 6.238], [4.234, 6.1, 6.315], [9.212, 8.711, 10.287], [2.348, 0.123, 10.049], [6.451, 10.343, 10.8], [2.455, 6.502, 10.07], [3.01, 3.944, 6.845], [10.464, 6.344, 6.994], [6.355, 4.455, 5.63], [4.367, 0.51, 7.408], [1.429, 3.946, 12.31], [0.297, 1.535, 10.614], [6.488, 6.174, 9.523], [2.219, 2.569, 7.156], [7.271, 3.165, 6.044], [0.335, 2.564, 9.4], [5.976, 7.672, 9.998], [9.401, 7.14, 5.988], [5.075, 1.674, 8.31], [7.578, 2.287, 20.85], [9.268, 10.259, 24.036], [1.0, 1.303, 15.711], [8.979, 9.872, 16.64], [5.767, 8.795, 22.642], [10.226, 5.494, 17.42], [2.267, 1.018, 22.456], [2.268, 3.543, 22.644], [7.518, 1.052, 24.411], [8.213, 8.121, 16.879], [5.858, 1.223, 18.316], [9.346, 7.736, 18.544], [7.516, 7.676, 22.932], [4.016, 6.303, 24.403], [8.135, 10.313, 19.754], [2.136, 3.18, 19.5], [2.268, 10.26, 24.037], [4.019, 9.111, 24.463], [9.266, 1.012, 22.453], [5.741, 8.324, 19.821], [7.484, 7.873, 20.783], [6.66, 8.938, 17.973], [2.987, 5.069, 19.738], [9.859, 3.858, 16.105], [7.879, 3.577, 16.648], [4.018, 1.053, 24.407], [2.268, 8.793, 22.645], [4.714, 10.196, 20.193], [5.768, 6.269, 22.45], [2.286, 7.004, 20.091], [4.017, 2.428, 22.936], [9.267, 3.538, 22.647], [5.768, 5.012, 24.032], [7.514, 3.862, 24.462], [4.016, 7.679, 22.934], [9.404, 1.425, 20.251], [7.516, 9.11, 24.459], [5.654, 1.702, 20.224], [3.74, 2.142, 20.791], [0.519, 3.86, 24.462], [8.396, 5.028, 18.019], [5.768, 10.261, 24.036], [9.269, 8.79, 22.644], [0.515, 6.301, 24.412], [9.372, 8.687, 20.264], [0.75, 3.958, 18.328], [9.271, 6.262, 22.451], [2.688, 10.582, 20.418], [2.262, 6.267, 22.453], [4.018, 3.862, 24.462], [7.501, 4.138, 14.802], [7.61, 0.474, 17.819], [0.517, 7.673, 22.937], [2.439, 8.896, 19.393], [4.649, 4.838, 18.39], [3.264, 3.326, 17.677], [0.518, 9.109, 24.464], [7.517, 6.304, 24.403], [4.075, 7.597, 20.838], [2.267, 5.011, 24.035], [7.516, 2.425, 22.937], [0.475, 7.515, 20.836], [5.883, 4.176, 16.892], [0.518, 2.424, 22.936], [5.767, 3.545, 22.642], [7.398, 1.638, 16.134], [9.45, 6.811, 16.023], [0.54, 2.543, 20.765], [5.77, 1.019, 22.455], [9.268, 5.01, 24.036], [0.515, 1.05, 24.408], [0.158, 10.271, 20.237], [3.782, 6.213, 16.998], [7.498, 4.385, 12.798], [5.591, 3.632, 19.641], [7.55, 5.082, 20.449], [2.19, 1.179, 18.908], [8.85, 1.979, 18.378], [0.274, 6.67, 13.956], [1.114, 9.807, 17.3], [1.512, 3.219, 16.238], [9.388, 1.184, 14.533], [5.548, 6.126, 15.181], [4.22, 9.195, 11.067], [5.683, 6.508, 18.999], [7.21, 8.33, 15.018], [2.27, 1.443, 12.375], [4.774, 1.952, 15.996], [1.433, 5.44, 15.939]]}, "run_times": ["melt and quench of 2 cells with the learned potential PET-MAD, 64 runs (161 atoms): 1,954 to 5,116 s each on 4 vCPUs (AMD EPYC, Intel Xeon).", "r²SCAN relaxation, 128 runs (161 atoms): 110 to 1,022 s each on 16 vCPUs (AMD EPYC, Intel Xeon).", "HSE06 single point, 4 runs (161 atoms): 421 to 685 s each on 16 vCPUs (AMD EPYC, Intel Xeon)."]}